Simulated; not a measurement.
{"material": "amorphous Si₆₅B₃₅ oxynitride with 38% N", "family": "silicate glasses and oxynitrides", "design": {"base": "Si", "second": "B", "second_percent": 35, "third": null, "third_percent": 0, "fourth": null, "fourth_percent": 0, "nitrogen": 38}, "nominal_atomic_percent": {"B": 13.81, "N": 23.0, "O": 37.53, "Si": 25.66}, "method": "The learned potential PET-MAD-S 1.6 cooled 6 melts of about 100 atoms (starting temperature 3900 to 4400 K) at 110 to 120 K/ps, with its pressure corrected to DFT's, to 45% of their starting temperature, and then to 300 K in a few ps. r²SCAN+rVV10 then relaxed each glass's atoms and volume at 0 K. Springs kept the hot anions from pairing. So fast a quench leaves more disorder than a real glass has, and the composition may really crystallise or unmix. VASP then calculated the cells in r²SCAN+rVV10 at one k-point, without spin. A cell counts as relaxed if no force is over 0.15 eV/Å. A learned potential proposes how the ions follow a strain or a field, and directions in which it slides are pinned. That can leave one cell's modulus a fifth too high. The moduli are Voigt's averages, an upper bound. Neighbours are counted within 1.32 times the cation's usual distance to its three nearest anions, and their means are over the cations. The mean bond length averages each kind of bond's median. The formation energy is from the elements' crystals and molecules, whose runs had their own cutoff and k-meshes, with no correction. The electrons' responses are plain r²SCAN's. The spectrum is of independent electrons on a finer mesh, with the empty bands raised by HSE06's shift. Tauc's line is fitted where α is 30,000 to 200,000 per cm, and no gap is given where it ends well below the cells' lowest transitions. The index is at 633 nm, from ε∞ in a finite field, with that spectrum's dispersion.", "check_against_measurements": {"summary": "Against measurements on dense films and bulk glasses of oxides and oxynitrides, this method's mean error, and its root-mean-square error in a change, were: density 1% low and 5% (45 cases); Young's modulus 18% low and 21% (29 cases); index 1% high and 3% (34 cases); dielectric constant κ 3% low and 37% (76 cases); Tauc gap 13% low and 23% (31 cases, and 1 with no value). Over amorphous materials of all sorts, they were 1% high and 2% for 50 bond lengths, and 1% high and 13% for 53 coordination numbers. No formation energy or thermal conductivity was compared.", "properties": {"density": {"bar": "met", "least_change_taken_as_resolved": "12%"}, "Young's modulus": {"bar": "missed, with an error in a change of 21% (23% among films), against a bar of 11% and 64% for predicting no change", "least_change_taken_as_resolved": "26%"}, "refractive index": {"bar": "missed, with an error in a change of 4.1% among films, against a bar of 3.5% and 19% for predicting no change", "least_change_taken_as_resolved": "7%"}, "dielectric constant κ": {"bar": "missed, with an error in a change of 37% (45% among films), against a bar of 15% and 90% for predicting no change", "least_change_taken_as_resolved": "57%"}, "Tauc gap": {"bar": "missed, with an error in a change of 23%, against a bar of 9% and 39% for predicting no change", "least_change_taken_as_resolved": "26%"}, "mean bond length": {"bar": "missed, with an error in a change of 2.7% among films, against a bar of 2% and 22% for predicting no change", "least_change_taken_as_resolved": "4%"}, "mean coordination number": {"bar": "missed, with an error in a change of 13% (15% among films), against a bar of 10% and 69% for predicting no change", "least_change_taken_as_resolved": "17%"}}}, "caution": "Some of these results are doubtful; see the notes after them.", "density_g_per_cm3": {"mean": 2.413, "standard_error": 0.041, "cells": 6}, "youngs_modulus_gpa": {"mean": 110.749, "standard_error": 4.38, "cells": 6}, "refractive_index": {"mean": 1.675, "standard_error": 0.006, "cells": 4}, "static_dielectric_constant": {"mean": 5.053, "standard_error": 0.113, "cells": 4}, "tauc_gap_ev": {"mean": 5.396, "standard_error": 0.11, "cells": 4}, "mean_coordination": {"mean": 3.639, "standard_error": 0.012, "cells": 6}, "mean_bond_length_angstrom": {"mean": 1.599, "standard_error": 0.003, "cells": 6}, "formation_energy_ev_per_atom": {"mean": -2.042, "standard_error": 0.011, "cells": 6}, "reuss_lower_bound_on_youngs_modulus_gpa": 102.256, "neighbours": {"B": {"N": {"number": 1.675, "median_distance_angstrom": 1.46}, "O": {"number": 1.301, "median_distance_angstrom": 1.37}}, "N": {"B": {"number": 1.0, "median_distance_angstrom": 1.46}, "Si": {"number": 1.935, "median_distance_angstrom": 1.727}}, "O": {"B": {"number": 0.478, "median_distance_angstrom": 1.37}, "Si": {"number": 1.549, "median_distance_angstrom": 1.626}}, "Si": {"N": {"number": 1.735, "median_distance_angstrom": 1.727}, "O": {"number": 2.258, "median_distance_angstrom": 1.626}}}, "spectrum": {"note": "Near and below the gap it includes the defect states that so fast a quench leaves.", "photon_energy_ev": [4.4, 4.9, 5.4, 5.9, 6.4, 6.9, 7.4, 7.9, 8.4], "epsilon_2": [0.001, 0.002, 0.041, 0.08, 0.254, 0.517, 0.759, 1.031, 1.374]}, "notes_on_the_results": {"known_limit": "Over the 6 cells of amorphous Si₆₅B₃₅ oxynitride with 38% N, 6 of the 83 B atoms have only two neighbours. The learned potential's fast quench often leaves such atoms, so boron's coordination here, and the properties that depend on it, needn't be a real glass's.", "remarks": ["HSE06's highest filled and lowest empty levels at Γ, which may be a defect's, lie 4.56, 4.50, 5.15, 5.91 eV apart in the cells. It puts the six levels on each side of the gap 0.97 eV further apart, on average, than r²SCAN does.", "Tauc's line is fitted to the cells' mean r²SCAN spectrum of independent electrons, raised by that much, where α is 30,000 to 200,000 cm⁻¹. α first reaches 10,000 cm⁻¹ at 5.55 eV and 100,000 cm⁻¹ at 7.00 eV.", "The cells' own indices are 1.664, 1.665, 1.689, 1.681, and those cells' mean density is 2.467 g/cm³."]}, "run_times": ["melt and quench on the learned potential PET-MAD-S 1.6 (with VASP's single points, to correct its pressure), 6 runs (96 to 104 atoms): 5,466 to 6,315 s each on 4 vCPUs (AMD EPYC).", "r²SCAN+rVV10 relaxation in VASP, 6 runs (96 to 104 atoms): 154 to 543 s each on 16 vCPUs (AMD EPYC, Intel Xeon).", "r²SCAN response to a field in VASP, 4 runs (96 to 104 atoms): 550 to 1,084 s each on 16 vCPUs (AMD EPYC, Intel Xeon).", "r²SCAN+rVV10 force constants in VASP, 4 runs (96 to 104 atoms): 330 to 484 s each on 16 vCPUs (AMD EPYC).", "r²SCAN+rVV10 elastic constants in VASP, 6 runs (96 to 104 atoms): 383 to 1,406 s each on 16 vCPUs (AMD EPYC, Intel Xeon).", "HSE06 levels in VASP, 4 runs (96 to 104 atoms): 71 to 115 s each on 16 vCPUs (AMD EPYC).", "r²SCAN optical spectrum in VASP, 4 runs (96 to 104 atoms): 497 to 947 s each on 16 vCPUs (AMD EPYC).", "r²SCAN response to a field in VASP (again, by damped steps, as the Born charges had missed their sum rule) (96 atoms): 726 s on 16 vCPUs (AMD EPYC)."]}